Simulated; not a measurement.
{"formula": "BiPt4Te8", "space_group": "R-3m", "property": "optical response and colour of a metal", "method": {"name": "r²SCAN+rVV10", "program": "dft", "known_error": "In our tests on 21 metals, its reflectance near 633 nm missed the measured one by 4 percentage points in the median, but by 19 to 28 in copper, TiN and AuAl₂, and in an earlier test by 38 in VN."}, "notes": ["The spectrum is that of independent particles, without local fields or spin–orbit coupling. The free electrons' damping isn't calculated, but taken as 0.1 eV. The transitions between bands are smeared by 0.1 eV, and their lifetimes, which would smooth peaks and dips, are left out.", "A reflectance is a flat surface's at normal incidence, and the colour is that of its mirror reflection in daylight. They and ε are means over polarisations. The film is free-standing and has that mean ε, and the sunlight is AM1.5G. The sphere is far smaller than the wavelength, and a value for a range is a mean over photon energy.", "The lowest plasmon is taken as the first energy at which ε₁ rises through zero with an ε₂ under 2, or under 5 if that zero is sharp. The strongest peak of energy loss can lie far higher."], "values": {"unscreened_plasma_energy_of_free_electrons_eV": 3.05, "least_unscreened_plasma_energy_over_polarisations_eV": 2.8, "polarisation_of_plasmon_and_onset": "along c", "lowest_plasmon_eV": 7.66, "interband_onset_eV": null, "reflectance_percent": {"450 nm": 53, "550 nm": 56, "633 nm": 57, "650 nm": 57}, "permittivity_at_633_nm": {"ε1": -3.5, "ε2": 21}, "interband_ε2": {"0.5 eV": 58, "0.75 eV": 38, "1 eV": 22, "1.25 eV": 21, "1.5 eV": 25, "2 eV": 20, "3 eV": 8.6, "5 eV": 6.8}, "plasmonic_quality_−ε1/ε2_at_633_nm": 0.17, "colour_CIELAB": {"L*": 80, "a*": -2, "b*": 3, "C*": 3}, "sunlight_absorbed_by_an_opaque_piece_percent": 43, "daylight_through_a_10_nm_film_percent": 25, "width_of_hyperbolic_range_eV": 0.0, "absorption_of_a_small_sphere_in_water_um2_per_um3": {"400 to 700 nm": 21, "700 to 1350 nm": 5.7}, "mean_interband_ε2_from_800_to_2500_nm": 30}, "structure": {"cell": {"a": 8.035, "c": 20.921}, "sites": [["Bi", "3a", 0, 0, 0], ["Pt", "3b", 0, 0, 0.5], ["Pt", "9d", 0.5, 0, 0.5], ["Te", "6c", 0, 0, 0.2334], ["Te", "18h", 0.1663, 0.8337, 0.0998]], "relaxed_in": "r²SCAN+rVV10", "starting_structure": "a calculated one from the Alexandria database"}, "ground_state": {"method": "r²SCAN+rVV10", "program": "dft", "energy_above_hull_meV_per_atom": 128, "magnetic_order": "none"}, "notes_on_the_results": {"notes": ["The free electrons' plasma energy is 3.05 eV (2.8 across c and 3.5 along c). The plasmon is given for light polarised along c, where the crystal conducts best. That polarisation's ε₁ first rises through zero at 3.05 eV, but with an ε₂ of 6.3 that is too damped to count as a plasmon. The lowest zero that is sharp, or has little loss, is the plasmon at 7.66 eV. By axis, the lowest plasmons are: none under 8 eV (a zero at 0.53 eV is too damped) across c and 7.66 eV (a zero at 3.05 eV is too damped) along c.", "Up to 8 eV, the mean ε₂ of the transitions between bands has local peaks of 27 at 1.6 eV and 9.1 at 5.5 eV. For light polarised along c, the ε₂ of the transitions between bands is already over 1 at 0.3 eV, the lowest energy that is looked at, so no onset is given. A clear window, in which it stays under 1 just above the plasmon, is looked for only where the plasmon lies under 5 eV.", "At 633 nm, by axis, ε is −4.8 + 25i across c and −1.1 + 12i along c. Depending on the polarisation, it reflects 61% across c and 48% along c, a contrast of 13 points.", "Between 0.5 and 5 eV, a small sphere of it in water absorbs with its most prominent peak at 4.04 eV, where its cross-section for each volume is 63 μm² per μm³ and ε is −1.2 + 5.2i for the polarisation that absorbs most. The sphere's plasmon needs ε₁ near −3.5 and a small ε₂.", "From 3.06 eV to 4.28 eV, ε₁ is negative for one polarisation and positive for another, and that is the widest of several such stretches. But to count as hyperbolic it has to be larger in size than ε₂ in both, and no such range is 0.05 eV wide. Within that stretch it comes nearest at 4.05 eV, where ε is −1.2 + 5.1i across c and 0.94 + 4.3i along c."]}, "run_times": {"this_property": ["r²SCAN+rVV10 single point with independent-particle optics (13 atoms, 196 k-points, 234 bands, k·p interpolation between the k-points): 2.0 min on 16 vCPUs (Intel Xeon)."]}}